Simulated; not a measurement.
{"case": "In in place of Si at the interface of C54-TiSi₂(111) on Si(001)", "method": "The results below are calculated by density functional theory, and not measured. Each follows the name of its functional. The learned potential PET-MAD relaxed 299 starting structures. From its lowest and displacements of the best, r²SCAN in our DFT code (PAW, 500 eV, Gaussian smearing of 0.1 eV) relaxed 30 to 0.02 eV/Å on a shifted 3×2 k-mesh, and gave the listed sites' values on 6×4. The slab has a dipole correction. Its two ends are held, at the distance that PET-MAD's relaxation or else the clean cell gave, unless r²SCAN's stress across it was over 0.3 GPa and so reset that. HSE06, also in our DFT code, ran on the whole cell at r²SCAN's structures. Its value is its difference from r²SCAN on 3×2, added to r²SCAN's. Taking that on 2×1 instead moves the energies and shifts that are given by up to 0.03 eV. For 5 of HSE06's sites our DFT code warned that a state with a gap or unpaired electrons might lie lower, which wasn't pursued. Band edges are the bulk crystal's in the same functional, placed in the cell by the potential at its atoms. For the lower density, only each region's lowest site, and any undistorted rival of a distorted one, were relaxed again by r²SCAN in a wider cell, with spin where they had it and values on 3×3. The meshes leave a change of under about 0.03 eV between the densities unresolved. A site has spin only where a moment is given. Nothing has spin–orbit coupling.", "check_against_measurements": "This method failed its check against measurements: r²SCAN missed 14 segregation and partition energies at silicides and germanides by 0.46 eV (root mean square), against 0.28 eV for guessing zero, though nearly all of those rest on one study each and about half weren't at equilibrium. Its shifts at the lowest site missed 22 measured changes in the effective barrier, mostly at unknown densities of dopant, by 0.26 eV, against 0.29 eV for guessing no change, and had the right sign for only 11 of the 15 that were 0.1 eV or more. No measurement tested the segregation energy from the semiconductor's interior, which site is lowest, the barriers themselves, or any value in HSE06 or at the lower density.", "numerical_checks": "In 24 cases at contacts, r²SCAN single points in VASP came within 0.08 eV of our DFT code's for one segregation energy each and any shift, and a finer k-mesh moved those by up to 0.04 eV. A longer search found no lower site for that energy but for a form of Se in Si that only a dense sheet can take. A slab thinner by a fifth moved four dopants' energies at one contact by up to 0.07 eV from the semiconductor's interior and 0.13 eV from the metal's.", "limits": "This is one ordered interface at 0 K, with one dopant atom in each cell. It has no steps, dislocations, vacancies, clusters or second phases, which can dominate a real sample, and nothing tests whether so much of the dopant would dissolve.", "interface": "Calculated figures here are r²SCAN's, unless another method is named. C54-TiSi₂ (space group Fddd, with a = 8.23, b = 4.78 and c = 8.52 Å before straining) is laid with its (111) face on Si(001), and its [1 0 −1] direction along the semiconductor's [1 1 0]. The semiconductor has r²SCAN's own lattice, and the contact is strained to fit it, by −2.5% along that direction and +1.2% across it, with a shear strain of 1.3%. That leaves it under a mean compression of 1.7 GPa, which a relaxed film lacks. That stress raises a dopant's energy inside the contact by about 0.05 eV for each 5 Å³ that it adds, and does the opposite for one that shrinks the crystal. This orientation was picked because it fits a small cell, and needn't be the one in which a real film grows. The Si ends in a plane of 6 Si, with 2 bonds between those atoms. The next plane has 1 Si, and the one over it 4 Ti and 3 Si. At the interface, 1 Si lies off the contact's own sites, and is counted with it. The bonds from the semiconductor to the contact, up to 1.2 times the sum of the covalent radii, are 19 Si–Ti of 2.52 to 3.12 Å and 5 Si–Si of 2.36 to 2.57 Å. The slab has 30 Å of the semiconductor under 16 Å of the contact. The contact's far face is held on the strained crystal's sites, and is bare. Hydrogen closes every bond of the semiconductor's far face. The learned potential PET-MAD searched over where each crystal ends and how the two lie, with single atoms of Ti and Si added or removed, and r²SCAN relaxed 10 of its lowest structures. The lowest of those was taken. Short anneals with that potential then found no lower arrangement of the same atoms. The search may have missed a lower structure, and kept only abrupt ones, so any mixing or further reaction of the two crystals is left out. The structure wasn't compared with a measured one.", "definitions": "The segregation energy is that of the cell with In on the lowest site found at the interface, less that with it on the lowest found in one side's interior, both in place of Si. It is negative where the dopant prefers the interface, which reaches from about 4.0 Å under the boundary to 3.9 Å over it. The boundary is the height at which Si, below, meets C54-TiSi₂. The energies in sites count from that lowest site at the interface. Every cell is neutral and has one dopant, so in an interior too the dopants form a sheet. Its carriers can pass to the other side, 1 to 2 nm away, so that reference isn't a bulk crystal's at a set Fermi level. The shift is the doped cell's barrier for electrons less the clean cell's, from the electrostatic potential at the deep atoms of each side, so that it includes any band bending in the first 1 to 2 nm. The barrier for holes changes by as much the other way. A barrier lies between the Fermi level and a band edge of bulk Si, and is negative where the Fermi level is in that band. In was also tried in place of Ti or as an interstitial, with DFT only where the potential put that near the lowest. Sites that replace different atoms are compared at the chemical potentials that the crystals Si and TiSi₂ set.", "warnings": ["Some of these results are doubtful; see the notes after them."], "dopant_density_in_1e14_per_cm2": 1.12, "segregation_energy_eV": {"from the interior of Si": {"r2SCAN": -1.17, "HSE06": -1.33}, "from the interior of C54-TiSi₂": {"r2SCAN": -1.57, "HSE06": -1.67}}, "electron_barrier_shift_eV": {"r2SCAN": 0.11, "HSE06": 0.14}, "lowest_site_at_the_interface": {"relaxed_in": "r2SCAN", "place": "the second atomic layer of Si", "sort": "in place of Si", "height_over_the_boundary_A": -1.7, "neighbours": "5 Si at 2.57 to 3.30 Å and 2 Ti at 3.43 to 3.58 Å", "replaces_atom": 129}, "partition_energy_eV": {"inside C54-TiSi₂ less inside Si": {"r2SCAN": 0.4, "HSE06": 0.34}}, "barriers_eV": {"r2SCAN": {"clean": {"for electrons": 0.34, "for holes": 0.44}, "doped": {"for electrons": 0.45, "for holes": 0.33}}, "HSE06": {"clean": {"for electrons": 0.49, "for holes": 0.66}, "doped": {"for electrons": 0.63, "for holes": 0.52}}}, "at_a_lower_density_in_r2SCAN": {"dopant_density_in_1e14_per_cm2": 0.56, "segregation_energy_eV": {"from the interior of Si": -1.24, "from the interior of C54-TiSi₂": -1.62}, "electron_barrier_shift_eV": 0.06, "neighbours_at_the_interface": "5 Si at 2.58 to 3.27 Å and 2 Ti at 3.40 to 3.54 Å"}, "sites": [{"relaxed_in": "r2SCAN", "place": "the interior of Si", "sort": "in place of Si", "height_over_the_boundary_A": -14.1, "neighbours": "4 Si at 2.51 to 2.56 Å", "replaces_atom": 87, "counts_as_the_interface": false, "energy_eV": {"r2SCAN": 1.17, "HSE06": 1.33}, "raises_the_upper_ends_levels_against_the_lowers_by_eV": {"r2SCAN": -0.37}}, {"relaxed_in": "r2SCAN", "place": "the seventh atomic layer of Si", "sort": "in place of Si", "height_over_the_boundary_A": -8.7, "neighbours": "4 Si at 2.52 to 2.54 Å", "replaces_atom": 80, "counts_as_the_interface": false, "energy_eV": {"r2SCAN": 1.09}, "raises_the_upper_ends_levels_against_the_lowers_by_eV": {"r2SCAN": -0.3}}, {"relaxed_in": "r2SCAN", "place": "the third atomic layer of Si", "sort": "in place of Si", "height_over_the_boundary_A": -3.1, "neighbours": "4 Si at 2.52 to 2.60 Å", "replaces_atom": 136, "counts_as_the_interface": true, "energy_eV": {"r2SCAN": 0.45, "HSE06": 0.53}, "electron_barrier_shift_eV": {"r2SCAN": 0.19, "HSE06": 0.24}}, {"relaxed_in": "r2SCAN", "place": "the second atomic layer of Si", "sort": "in place of Si", "height_over_the_boundary_A": -1.9, "neighbours": "5 Si at 2.53 to 2.88 Å and 1 Ti at 3.04 Å", "replaces_atom": 133, "counts_as_the_interface": true, "energy_eV": {"r2SCAN": 0.05}, "electron_barrier_shift_eV": {"r2SCAN": 0.08}}, {"relaxed_in": "r2SCAN", "place": "the second atomic layer of Si", "sort": "in place of Si", "height_over_the_boundary_A": -1.7, "neighbours": "5 Si at 2.57 to 3.30 Å and 2 Ti at 3.43 to 3.58 Å", "replaces_atom": 129, "counts_as_the_interface": true, "energy_eV": {"r2SCAN": 0.0, "HSE06": 0.0}, "electron_barrier_shift_eV": {"r2SCAN": 0.11, "HSE06": 0.14}}, {"relaxed_in": "r2SCAN", "place": "the first atomic layer of Si", "sort": "in place of Si", "height_over_the_boundary_A": -0.6, "neighbours": "5 Si at 2.57 to 2.88 Å and 3 Ti at 2.79 to 3.13 Å", "replaces_atom": 134, "counts_as_the_interface": true, "energy_eV": {"r2SCAN": 0.03, "HSE06": 0.07}, "electron_barrier_shift_eV": {"r2SCAN": -0.03, "HSE06": -0.04}}, {"relaxed_in": "r2SCAN", "place": "the first atomic layer of Si", "sort": "in place of Si", "height_over_the_boundary_A": -0.6, "neighbours": "3 Si at 2.54 to 2.91 Å and 3 Ti at 2.81 to 2.92 Å", "replaces_atom": 150, "moved_off_that_site_A": 0.4, "counts_as_the_interface": true, "energy_eV": {"r2SCAN": 0.04}, "electron_barrier_shift_eV": {"r2SCAN": -0.03}}, {"relaxed_in": "r2SCAN", "place": "the interior of C54-TiSi₂", "sort": "in place of Si", "height_over_the_boundary_A": 6.8, "neighbours": "5 Si at 2.63 to 2.85 Å and 5 Ti at 2.66 to 2.88 Å", "replaces_atom": 191, "counts_as_the_interface": false, "energy_eV": {"r2SCAN": 1.57, "HSE06": 1.67}}, {"relaxed_in": "r2SCAN", "place": "the interior of C54-TiSi₂", "sort": "in place of Si", "height_over_the_boundary_A": 8.1, "neighbours": "5 Si at 2.64 to 2.85 Å and 5 Ti at 2.64 to 2.86 Å", "replaces_atom": 244, "counts_as_the_interface": false, "energy_eV": {"r2SCAN": 1.59}}], "change_in_an_electrons_potential_energy": {"about": "In r²SCAN, with the dopant on that lowest site: the median over the other atoms in slices of 4 Å, against the deep atoms of Si.", "height_over_the_boundary_A": [-30, -26, -22, -18, -14, -10, -6, -2, 2, 6, 10, 14], "eV": [0.0, 0.0, 0.0, 0.0, 0.0, 0.0, 0.0, -0.03, -0.11, -0.11, -0.11, -0.11]}, "structures": {"about": "Cartesian positions in Å, both relaxed in r²SCAN. The doped one has the lowest site at the interface, and began from PET-MAD's relaxed structure. Atoms count from 1.", "cell": [[7.6993, 0.0, 0.0], [0.0, 11.5489, 0.0], [0.0, 0.0, 60.6625]], "boundary_z": 38.3, "held_atoms": [1, 2, 9, 10, 17, 18, 25, 26, 33, 34, 41, 42, 49, 50, 51, 52, 53, 54, 55, 56, 57, 58, 59, 60, 203, 204, 205, 206, 219, 220, 221, 222, 235, 236, 237, 238, 251, 252, 253, 254], "clean": ["Si 1.613 9.619 7.873", "Si 1.961 11.544 9.159", "Si 3.881 7.694 10.517", "Si 3.844 9.618 11.877", "Si 5.769 5.768 13.237", "Si 5.772 7.693 14.598", "Si 7.697 3.843 15.958", "Si 7.697 5.767 17.319", "Si 1.613 1.920 7.873", "Si 1.961 3.844 9.159", "Si 3.881 11.543 10.518", "Si 3.844 1.919 11.877", "Si 5.769 9.618 13.237", "Si 5.772 11.542 14.598", "Si 7.697 7.692 15.958", "Si 7.697 9.617 17.319", "Si 1.613 5.769 7.873", "Si 1.961 7.694 9.159", "Si 3.881 3.844 10.517", "Si 3.844 5.769 11.877", "Si 5.769 1.918 13.237", "Si 5.772 3.843 14.597", "Si 7.697 11.542 15.958", "Si 7.697 1.918 17.319", "Si 5.462 9.619 7.874", "Si 5.810 11.544 9.159", "Si 0.032 7.694 10.517", "Si 7.694 9.618 11.877", "Si 1.920 5.768 13.237", "Si 1.922 7.693 14.597", "Si 3.847 3.843 15.957", "Si 3.847 5.767 17.319", "Si 5.462 1.920 7.873", "Si 5.811 3.844 9.159", "Si 0.032 11.543 10.517", "Si 7.694 1.919 11.877", "Si 1.920 9.618 13.237", "Si 1.922 11.542 14.597", "Si 3.847 7.692 15.958", "Si 3.847 9.617 17.319", "Si 5.462 5.769 7.874", "Si 5.810 7.694 9.159", "Si 0.032 3.844 10.517", "Si 7.694 5.769 11.877", "Si 1.920 1.918 13.237", "Si 1.922 3.843 14.597", "Si 3.847 11.542 15.958", "Si 3.847 1.918 17.318", "H 0.140 9.620 7.670", "H 2.180 9.618 6.500", "H 0.139 1.919 7.671", "H 2.179 1.920 6.500", "H 0.139 5.769 7.670", "H 2.180 5.769 6.500", "H 6.028 9.619 6.500", "H 3.989 9.619 7.672", "H 3.989 1.919 7.672", "H 6.028 1.919 6.500", "H 6.028 5.769 6.500", "H 3.989 5.769 7.673", "Si 1.922 1.918 18.679", "Si 1.922 3.842 20.042", "Si 3.847 11.541 21.400", "Si 3.848 1.915 22.763", "Si 5.773 9.617 24.120", "Si 5.771 11.537 25.488", "Si 7.699 7.697 26.848", "Si 7.698 9.619 28.219", "Si 1.932 5.773 29.555", "Si 1.918 7.683 30.941", "Si 3.842 3.825 32.275", "Si 1.922 5.766 18.680", "Si 1.922 7.691 20.041", "Si 3.847 3.842 21.404", "Si 3.848 5.766 22.766", "Si 5.772 1.914 24.126", "Si 5.774 3.837 25.489", "Si 7.696 11.537 26.847", "Si 0.001 1.908 28.211", "Si 1.924 9.614 29.587", "Si 1.938 11.531 30.966", "Si 3.855 7.686 32.285", "Si 1.922 9.616 18.680", "Si 1.923 11.542 20.039", "Si 3.847 7.690 21.402", "Si 3.847 9.617 22.761", "Si 5.773 5.765 24.128", "Si 5.775 7.696 25.483", "Si 0.002 3.836 26.849", "Si 0.001 5.767 28.201", "Si 1.923 1.901 29.579", "Si 1.928 3.847 30.904", "Si 3.872 0.005 32.345", "Si 5.771 1.918 18.679", "Si 5.771 3.842 20.041", "Si 7.696 11.542 21.398", "Si 7.696 1.914 22.763", "Si 1.921 9.619 24.119", "Si 1.923 11.538 25.488", "Si 3.843 7.698 26.831", "Si 3.843 9.607 28.213", "Si 5.761 5.772 29.539", "Si 5.775 7.672 30.925", "Si 7.695 3.896 32.238", "Si 5.772 5.767 18.680", "Si 5.772 7.691 20.041", "Si 7.696 3.840 21.403", "Si 7.696 5.765 22.763", "Si 1.922 1.913 24.123", "Si 1.921 3.838 25.482", "Si 3.847 11.536 26.853", "Si 3.846 1.913 28.212", "Si 5.768 9.608 29.574", "Si 5.761 11.537 30.927", "Si 7.689 7.646 32.308", "Si 5.771 9.616 18.679", "Si 5.771 11.542 20.038", "Si 7.696 7.691 21.402", "Si 7.696 9.619 22.759", "Si 1.921 5.765 24.123", "Si 1.918 7.695 25.477", "Si 3.844 3.836 26.844", "Si 3.842 5.775 28.182", "Si 5.775 1.917 29.570", "Si 5.760 3.863 30.905", "Si 7.678 11.518 32.282", "Si 3.830 5.750 33.620", "Si 5.869 1.981 35.017", "Si 5.734 3.862 36.501", "Si 0.124 11.241 37.838", "Si 3.899 9.591 33.672", "Si 5.705 5.711 35.012", "Si 5.696 7.583 36.441", "Si 7.649 4.513 37.838", "Si 3.860 1.950 33.712", "Si 5.806 9.567 35.093", "Si 5.909 0.021 36.325", "Si 0.091 7.155 37.721", "Si 0.005 5.739 33.724", "Si 1.812 1.990 34.929", "Si 1.864 3.818 36.444", "Si 3.823 0.622 37.142", "Si 7.676 9.575 33.644", "Si 1.980 5.737 35.074", "Si 1.965 7.712 36.377", "Si 3.824 2.926 37.617", "Si 7.666 1.963 33.528", "Si 1.930 9.582 34.946", "Si 1.792 0.007 36.178", "Si 3.771 7.650 37.939", "Ti 1.725 3.331 39.183", "Ti 4.665 9.131 40.071", "Si 3.154 7.198 40.528", "Si 3.262 5.378 38.974", "Si 2.482 4.306 41.379", "Ti 2.464 0.499 42.938", "Ti 5.565 6.344 43.834", "Si 4.046 4.374 44.209", "Si 4.740 5.311 41.680", "Si 3.982 2.467 42.602", "Ti 5.539 0.287 39.170", "Ti 0.909 6.141 40.026", "Si 6.990 4.340 40.477", "Si 7.066 2.334 39.066", "Si 6.293 1.379 41.383", "Ti 6.310 9.157 42.975", "Ti 1.717 3.456 43.843", "Si 0.180 1.515 44.238", "Si 0.859 2.430 41.706", "Si 0.127 11.156 42.688", "Ti 1.539 9.011 39.182", "Ti 4.736 3.364 40.068", "Si 3.208 1.419 40.447", "Si 3.116 11.001 39.068", "Si 2.390 10.050 41.391", "Ti 2.454 6.279 42.959", "Ti 5.562 0.557 43.862", "Si 4.027 10.153 44.234", "Si 4.690 11.066 41.708", "Si 3.981 8.251 42.633", "Ti 5.570 6.324 39.160", "Ti 0.888 0.459 40.163", "Si 7.080 10.033 40.670", "Si 6.706 9.175 38.554", "Si 6.286 7.250 41.322", "Ti 6.304 3.389 42.945", "Ti 1.711 9.206 43.854", "Si 0.184 7.255 44.225", "Si 0.868 8.129 41.669", "Si 0.132 5.358 42.611", "Si 3.283 1.521 45.115", "Ti 3.290 9.270 46.703", "Ti 6.403 3.544 47.595", "Si 4.872 1.588 47.964", "Si 5.558 2.528 45.438", "Si 4.819 11.232 46.355", "Si 4.126 10.286 48.872", "Ti 4.119 6.479 50.450", "Ti 7.243 0.750 51.350", "Si 5.714 10.343 51.711", "Si 6.411 11.287 49.181", "Si 5.654 8.439 50.104", "Si 4.971 7.536 52.580", "Ti 4.974 3.731 54.163", "Si 7.246 8.537 52.907", "Si 6.501 5.692 53.809", "Si 7.137 10.178 45.141", "Ti 7.141 6.381 46.703", "Ti 2.553 0.657 47.596", "Si 1.024 10.248 47.968", "Si 1.709 11.179 45.443", "Si 0.969 8.343 46.348", "Si 0.275 7.399 48.870", "Ti 0.271 3.592 50.449", "Ti 3.393 9.412 51.350", "Si 1.865 7.455 51.710", "Si 2.560 8.399 49.181", "Si 1.805 5.549 50.106", "Si 1.121 4.649 52.580", "Ti 1.124 0.843 54.163", "Si 3.396 5.649 52.907", "Si 2.651 2.805 53.809", "Si 3.284 7.298 45.125", "Ti 3.294 3.498 46.695", "Ti 6.403 9.315 47.602", "Si 4.873 7.357 47.967", "Si 5.558 8.289 45.449", "Si 4.818 5.463 46.340", "Si 4.127 4.511 48.867", "Ti 4.120 0.705 50.452", "Ti 7.243 6.523 51.352", "Si 5.715 4.566 51.711", "Si 6.410 5.513 49.181", "Si 5.655 2.664 50.102", "Si 4.971 1.762 52.580", "Ti 4.974 9.505 54.163", "Si 7.246 2.762 52.907", "Si 6.501 11.466 53.809", "Si 7.133 4.417 45.113", "Ti 7.140 0.613 46.700", "Ti 2.555 6.428 47.599", "Si 1.020 4.477 47.970", "Si 1.712 5.407 45.443", "Si 0.973 2.573 46.355", "Si 0.277 1.624 48.869", "Ti 0.271 9.368 50.449", "Ti 3.395 3.637 51.348", "Si 1.866 1.680 51.710", "Si 2.560 2.625 49.179", "Si 1.805 11.325 50.103", "Si 1.121 10.423 52.580", "Ti 1.124 6.618 54.163", "Si 3.396 11.424 52.907", "Si 2.651 8.579 53.809"], "doped": ["Si 1.613 9.619 7.770", "Si 1.961 11.544 9.056", "Si 3.881 7.695 10.418", "Si 3.843 9.620 11.779", "Si 5.768 5.772 13.141", "Si 5.769 7.697 14.505", "Si 7.693 3.848 15.868", "Si 7.692 5.773 17.231", "Si 1.613 1.920 7.771", "Si 1.961 3.844 9.056", "Si 3.881 11.545 10.418", "Si 3.843 1.921 11.780", "Si 5.768 9.621 13.142", "Si 5.769 11.546 14.505", "Si 7.693 7.698 15.868", "Si 7.692 9.622 17.231", "Si 1.613 5.769 7.770", "Si 1.961 7.694 9.056", "Si 3.881 3.845 10.417", "Si 3.843 5.771 11.779", "Si 5.768 1.922 13.142", "Si 5.769 3.847 14.505", "Si 7.693 11.547 15.868", "Si 7.692 1.924 17.231", "Si 5.462 9.619 7.771", "Si 5.810 11.544 9.056", "Si 0.031 7.695 10.417", "Si 7.693 9.620 11.779", "Si 1.918 5.772 13.142", "Si 1.919 7.697 14.505", "Si 3.844 3.849 15.867", "Si 3.842 5.773 17.231", "Si 5.462 1.920 7.771", "Si 5.811 3.844 9.056", "Si 0.031 11.545 10.417", "Si 7.693 1.921 11.779", "Si 1.918 9.621 13.142", "Si 1.919 11.546 14.505", "Si 3.844 7.698 15.868", "Si 3.842 9.622 17.231", "Si 5.462 5.769 7.771", "Si 5.810 7.694 9.056", "Si 0.032 3.845 10.418", "Si 7.693 5.771 11.779", "Si 1.918 1.922 13.142", "Si 1.919 3.847 14.505", "Si 3.844 11.547 15.868", "Si 3.842 1.924 17.230", "H 0.140 9.620 7.567", "H 2.180 9.619 6.397", "H 0.139 1.919 7.568", "H 2.179 1.920 6.398", "H 0.139 5.769 7.567", "H 2.180 5.769 6.397", "H 6.028 9.619 6.398", "H 3.989 9.619 7.570", "H 3.989 1.920 7.569", "H 6.028 1.920 6.398", "H 6.028 5.769 6.398", "H 3.989 5.769 7.570", "Si 1.918 1.925 18.593", "Si 1.916 3.850 19.957", "Si 3.840 11.550 21.320", "Si 3.839 1.926 22.684", "Si 5.765 9.629 24.045", "Si 5.762 11.555 25.410", "Si 7.685 7.706 26.775", "Si 7.678 9.634 28.138", "Si 1.919 5.786 29.488", "Si 1.905 7.717 30.844", "Si 3.834 3.846 32.234", "Si 1.917 5.775 18.594", "Si 1.916 7.699 19.959", "Si 3.840 3.851 21.321", "Si 3.839 5.775 22.687", "Si 5.764 1.928 24.045", "Si 5.764 3.848 25.414", "Si 7.684 11.556 26.775", "Si -0.010 1.924 28.149", "Si 1.911 9.635 29.487", "Si 1.920 11.533 30.882", "Si 3.823 7.711 32.205", "Si 1.917 9.623 18.595", "Si 1.916 11.549 19.956", "Si 3.841 7.700 21.323", "Si 3.839 9.627 22.684", "Si 5.765 5.774 24.049", "Si 5.765 7.704 25.405", "Si -0.010 3.848 26.779", "Si -0.013 5.779 28.134", "Si 1.914 1.921 29.519", "Si 1.920 3.867 30.855", "Si 3.838 0.012 32.274", "Si 5.766 1.925 18.593", "Si 5.765 3.849 19.958", "Si 7.690 11.551 21.318", "Si 7.689 1.925 22.683", "Si 1.913 9.630 24.046", "Si 1.914 11.552 25.416", "Si 3.836 7.708 26.759", "Si 3.840 9.622 28.134", "Si 5.748 5.781 29.477", "Si 5.761 7.682 30.863", "Si 7.686 3.909 32.194", "Si 5.767 5.774 18.595", "Si 5.766 7.699 19.959", "Si 7.691 3.850 21.320", "Si 7.689 5.774 22.684", "Si 1.914 1.925 24.047", "Si 1.912 3.848 25.410", "Si 3.841 11.554 26.779", "Si 3.838 1.928 28.149", "Si 5.756 9.622 29.511", "Si 5.746 11.550 30.874", "Si 7.694 7.666 32.224", "Si 5.767 9.623 18.594", "Si 5.765 11.549 19.956", "Si 7.690 7.700 21.322", "Si 7.689 9.629 22.682", "Si 1.913 5.776 24.049", "Si 1.908 7.706 25.406", "Si 3.835 3.847 26.773", "Si 3.831 5.785 28.115", "Si 5.764 1.931 29.514", "Si 5.750 3.877 30.856", "Si 7.676 11.527 32.218", "Si 3.821 5.794 33.561", "Si 5.822 1.944 34.916", "In 5.597 3.947 36.571", "Si 0.087 11.262 37.782", "Si 3.880 9.603 33.615", "Si 5.731 5.881 34.884", "Si 5.728 7.643 36.425", "Si 7.698 4.712 37.977", "Si 3.815 1.946 33.648", "Si 5.791 9.588 35.044", "Si 5.885 0.037 36.254", "Si 0.133 7.211 37.722", "Si 0.033 5.779 33.655", "Si 1.778 2.011 34.907", "Si 1.869 3.822 36.478", "Si 3.781 0.501 37.110", "Si 7.658 9.579 33.581", "Si 1.989 5.737 35.055", "Si 1.991 7.724 36.348", "Si 3.634 2.729 37.734", "Si 7.647 1.965 33.476", "Si 1.907 9.573 34.888", "Si 1.748 -0.004 36.109", "Si 3.802 7.647 37.915", "Ti 1.682 3.365 39.224", "Ti 4.676 9.127 40.067", "Si 3.170 7.189 40.516", "Si 3.248 5.362 38.956", "Si 2.479 4.316 41.389", "Ti 2.465 0.500 42.934", "Ti 5.566 6.341 43.821", "Si 4.048 4.371 44.202", "Si 4.743 5.299 41.663", "Si 3.986 2.460 42.587", "Ti 5.528 0.285 39.152", "Ti 0.919 6.171 40.053", "Si 7.014 4.324 40.483", "Si 7.057 2.331 39.052", "Si 6.291 1.379 41.362", "Ti 6.311 9.155 42.959", "Ti 1.718 3.453 43.834", "Si 0.184 1.510 44.232", "Si 0.864 2.426 41.691", "Si 0.124 11.161 42.672", "Ti 1.550 8.996 39.184", "Ti 4.734 3.377 40.000", "Si 3.204 1.429 40.409", "Si 3.122 10.970 39.080", "Si 2.397 10.050 41.391", "Ti 2.459 6.280 42.958", "Ti 5.564 0.560 43.850", "Si 4.032 10.154 44.227", "Si 4.693 11.064 41.698", "Si 3.984 8.250 42.621", "Ti 5.585 6.237 39.121", "Ti 0.885 0.452 40.125", "Si 7.081 10.029 40.657", "Si 6.711 9.214 38.516", "Si 6.291 7.241 41.287", "Ti 6.306 3.381 42.944", "Ti 1.714 9.209 43.849", "Si 0.183 7.256 44.220", "Si 0.869 8.139 41.672", "Si 0.130 5.362 42.610", "Si 3.287 1.524 45.107", "Ti 3.294 9.271 46.696", "Ti 6.404 3.545 47.591", "Si 4.873 1.590 47.961", "Si 5.560 2.527 45.433", "Si 4.821 11.233 46.351", "Si 4.127 10.288 48.867", "Ti 4.121 6.480 50.448", "Ti 7.244 0.751 51.348", "Si 5.714 10.344 51.710", "Si 6.412 11.286 49.178", "Si 5.656 8.439 50.102", "Si 4.971 7.536 52.580", "Ti 4.974 3.731 54.163", "Si 7.246 8.537 52.907", "Si 6.501 5.692 53.809", "Si 7.139 10.178 45.131", "Ti 7.144 6.382 46.698", "Ti 2.556 0.658 47.592", "Si 1.025 10.251 47.965", "Si 1.715 11.183 45.435", "Si 0.971 8.344 46.345", "Si 0.278 7.401 48.867", "Ti 0.273 3.594 50.447", "Ti 3.394 9.412 51.349", "Si 1.866 7.456 51.709", "Si 2.562 8.399 49.179", "Si 1.806 5.551 50.103", "Si 1.121 4.649 52.580", "Ti 1.124 0.843 54.163", "Si 3.396 5.649 52.907", "Si 2.651 2.805 53.809", "Si 3.288 7.297 45.121", "Ti 3.298 3.498 46.693", "Ti 6.404 9.317 47.597", "Si 4.876 7.358 47.962", "Si 5.560 8.288 45.441", "Si 4.820 5.462 46.334", "Si 4.128 4.513 48.864", "Ti 4.122 0.706 50.449", "Ti 7.244 6.524 51.350", "Si 5.715 4.568 51.709", "Si 6.410 5.514 49.179", "Si 5.657 2.665 50.101", "Si 4.971 1.762 52.580", "Ti 4.974 9.505 54.163", "Si 7.246 2.762 52.907", "Si 6.501 11.466 53.809", "Si 7.132 4.420 45.108", "Ti 7.144 0.613 46.694", "Ti 2.556 6.428 47.594", "Si 1.021 4.477 47.967", "Si 1.713 5.405 45.439", "Si 0.976 2.575 46.348", "Si 0.279 1.627 48.864", "Ti 0.273 9.370 50.447", "Ti 3.395 3.638 51.347", "Si 1.867 1.681 51.710", "Si 2.563 2.625 49.178", "Si 1.807 11.326 50.102", "Si 1.121 10.423 52.580", "Ti 1.124 6.618 54.163", "Si 3.396 11.424 52.907", "Si 2.651 8.579 53.809"]}, "notes_on_the_results": {"warnings": ["In r²SCAN a site in the first atomic layer of Si is only 0.03 eV over the interface's lowest and gives a shift of −0.03 eV, so the shift hangs on which is taken.", "In r²SCAN a site in the first atomic layer of Si is only 0.04 eV over the interface's lowest and gives a shift of −0.03 eV, so the shift hangs on which is taken."]}, "run_times": ["r²SCAN relaxation in our DFT code, 32 runs (254 to 255 atoms): 349 to 814 s each on 16 vCPUs (AMD EPYC).", "search of the dopant's sites with the learned potential PET-MAD (254 atoms): 1,266 s on 16 vCPUs (AMD EPYC).", "r²SCAN single point in our DFT code, 16 runs (2 to 254 atoms): 3 to 870 s each on 16 vCPUs (AMD EPYC).", "r²SCAN single point in our DFT code, 15 runs (254 to 508 atoms): 348 to 863 s each on 32 vCPUs (AMD EPYC).", "run in our DFT code that needed a larger machine, 2 runs (254 atoms): 398 to 643 s each on 16 vCPUs (AMD EPYC).", "r²SCAN relaxation in our DFT code, 5 runs (254 to 508 atoms): 548 to 1,080 s each on 32 vCPUs (AMD EPYC).", "run in our DFT code that needed a larger machine (254 atoms): 744 s on 60 vCPUs (Intel Xeon).", "r²SCAN single point in our DFT code (254 atoms): 473 s on 60 vCPUs (AMD EPYC).", "HSE06 single point in our DFT code, 12 runs (254 atoms): 157 to 572 s each on 32 vCPUs (AMD EPYC).", "r²SCAN band edges of a bulk crystal in our DFT code, 2 runs (2 atoms): 5 s each on 16 vCPUs (AMD EPYC).", "HSE06 band edges of a bulk crystal in our DFT code (2 atoms): 7 s on 16 vCPUs (AMD EPYC)."]}